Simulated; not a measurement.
{"formula": "NaNbO3", "space_group": "Pna2_1", "property": "elastic stiffness", "method": {"name": "r²SCAN, from the stresses under small strains with the atoms relaxed, at 0 K", "program": "dft", "known_error": "In our tests of r²SCAN on semiconductors and insulators without moments, the bulk modulus was typically 6% from the measured one (167 crystals), and the shear modulus 4%, mostly too high (57)."}, "notes": ["The remaining notes are on the crystal's structure and ground state.", "The gap in r²SCAN is typically 20 to 30% too narrow, by our tests."], "caution": "Some of these results are doubtful; see the notes after them.", "structure": {"cell": {"a": 5.516, "b": 5.442, "c": 7.889}, "sites": [["Na", "4a", 0.0254, 0.0064, 0], ["Nb", "4a", 0.0085, 0.4973, 0.2492], ["O", "4a", 0.0149, 0.4277, 0.4806], ["O", "4a", 0.2031, 0.7915, 0.2659], ["O", "4a", 0.224, 0.7837, 0.6927]], "relaxed_in": "r²SCAN", "starting_structure": "a calculated one from the Materials Project"}, "values": {"bulk_modulus_GPa": null, "shear_modulus_GPa": null, "young_modulus_GPa": null, "poisson_ratio": null, "elastically_stable": null, "elastic_constants_GPa": null, "density_g_per_cm3": 4.6}, "measured": ["Measured on NaNbO3 (orthorhombic, Pbcm): density 4.55 g/cm³.", "Measured on NaNbO3 (lueshite, Pbcm): density 4.44 g/cm³.", "Measured on NaNbO3 (Pbcm): density 4.57 g/cm³ (theoretical (X-ray) density)."], "ground_state": {"method": "r²SCAN", "program": "dft", "energy_above_hull_meV_per_atom": 0, "magnetic_order": "none"}, "notes_on_the_results": {"notes": ["Two cells with opposite strains lie on average 0.07 meV per atom lower than they would if their stress were linear in the strain, so the stresses give no reliable elastic constants. That happens where the structure is a shallow saddle at 0 K, so that a small strain of either sign tips its atoms off their places.", "A linear fit to the stresses all the same gives, in GPa, C₁₁ = 221, C₁₂ = 68.2, C₁₃ = 75.5, C₂₂ = 231, C₂₃ = 46.7, C₃₃ = 151, C₄₄ = 80.9, C₅₅ = 64.7, C₆₆ = 41.1 (atoms relaxed under strains of about 1%, x along a and y in the plane of a and b). Hill's mean of those gives a bulk modulus of 107 GPa and a shear modulus of 62.4 GPa. These numbers may be far off, and don't count as results."]}, "run_times": {"this_property": ["r²SCAN relaxation in a fixed cell for the elastic constants, 5 runs (20 atoms, 72 k-points): from 23 s (6 steps) to 31 s (7 steps) on 16 vCPUs (AMD EPYC), summing to 2.2 min.", "r²SCAN relaxation in a fixed cell for the elastic constants, 2 runs (20 atoms, 72 k-points): 22 s (1 step) and 5.2 min (11 steps) on 4 vCPUs.", "Together these used 58 vCPU-minutes."]}}